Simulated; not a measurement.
{"film": "amorphous InGaZnO₄", "defect": "one H in an oxygen vacancy", "method": "Plane-wave PAW DFT in VASP 6.6.1, with the potentials In_d, Ga_d_GW, Zn, O and H, at 450 eV, in a periodic amorphous cell of about 72 metal atoms, made self-consistent at the one k-point (¼, ¼, ¼). Each run begins with a rough one in PBEsol, which in a charged cell gives a BRMIX warning, as it starts from neutral atoms. Every run is a single point at a structure that r²SCAN relaxed in our DFT code, in a cell that a learned potential had quenched. A defect's structure is a minimum from a search about one site. It needn't be the lowest there, nor its charge the stable one. The cell has one defect for about 100 O, and a uniform background cancels any charge. Its O are matched to the perfect film's by the least movement, which also names any vacant site, and a distance from the defect is from the nearest of that site and its H. r²SCAN and LAK are meta-GGAs, and HSE06 is a screened hybrid. A shift is a core electron's binding energy, as XPS sees it, less its element's mean in the perfect cell. An initial-state shift has no hole, and is that of the depth of r²SCAN's 1s level, for the metals too. A shift with the hole comes from the cost in total energy of taking an electron from one atom's O 1s, In 3d, Ga 2p or Zn 2p shell and out of the cell, while the valence electrons relax, without spin, and the atoms and the other core electrons are held. That cost less the 1s level's depth is set against its mean over eight O, or two atoms of that metal, drawn at random from the perfect cell, and the difference is added to the initial-state shift. A defect's cell is aligned with the perfect one on the levels of the half of the atoms that lie furthest from the defect. The atoms described are any hydroxyl's O, the nearest metal to any H on metal and, where electrons are trapped, the nearby metal or pair of metals whose spheres gain most s electrons in r²SCAN. Beside an H, those must also match the metals that hold the electrons in our DFT code. If that leaves no O or no metal, the most changed one is added, which is that within 4 Å whose 1s level the defect moves most, up or down. In, Ga and Zn count as bonded to O within 2.65, 2.35 and 2.5 Å, and to H within 2.45, 2.2 and 2.25, and H to O within 1.3.", "film's_making": "The film is modelled by 8 cubic, periodic and stoichiometric cells of 168 atoms, with no surface and no hydrogen of their own. A learned potential cooled each from a melt, at 10 K/ps from 1,900 to 700 K, at no pressure. r²SCAN relaxed the cells to zero pressure, though a cube keeps a shear stress of about 1 GPa, and aged them: it put a vacancy (neutral, and +2) or a proton at each O, or a hydride beside each metal atom, relaxed, undid that and relaxed again, and kept any form that was over 0.04 eV lower with no O–O or metal–metal bond. A wider search can still find lower ones. A sputtered or ALD film isn't made so, and its structure may differ.", "known_errors": "An initial-state shift can have the wrong sign beside a defect: in our first 450 or so defects, r²SCAN's hole added 0.4 to 1.0 eV at a hydroxyl, and took 0.3 to 1.0 eV from a metal with trapped electrons, 0.2 ± 0.1 from a hydride's metal and 0.1 ± 0.2 from an O beside a vacancy. Beside a charged defect that was alone, with no free carriers, the shifts would be roughly 0.2 eV higher for each positive charge and lower for each negative one, which can be 100% of them, and that isn't added. The few drawn atoms leave the zero of the shifts with a hole unsure by about 0.04 eV, or 8% of a shift of 0.5 eV. In five defects' cells, a cutoff of 600 eV or four k-points moved r²SCAN's shifts by at most 0.01 eV, or 2% of their mean size. Between gases, such shifts were within about 5% of those of PySCF with all electrons, though each metal had only two or three gases. No larger cell was tried, and no second code has repeated a film.", "lab_check": "Against hydroxyls' measured O 1s shifts in eight crystalline hydroxides and oxyhydroxides, r²SCAN's were 14% (0.16 eV) off on average, mostly too small, which passes our bar of 25%. LAK's and HSE06's were 12% off. In amorphous InGaZnO₄, ZnGa₂O₄ and ZnAl₂O₄, seven separations of O 1s from a metal's line, less the same in that metal's own oxide, were 92% (0.23 eV) off in r²SCAN, which misses that bar, though the sources themselves scatter by 0.1 to 0.3 eV. The shifts of metal–metal bonds in GaSe and InSe had the right sign and were 33% too small, but are too few for a test. No shift at a vacancy or a hydride was checked.", "series": "XPS shifts: single H atoms in oxygen vacancies in amorphous InGaZnO₄", "cell": {"name": "cell 8, site 114, from a later search", "atoms_with_no_defect": "In24 Ga24 Zn24 O96", "side_Å": 12.92, "film's_density_g/cm³": 5.84}, "charge": "−1", "hydrogen_is": "H on metal", "metals_about_the_vacant_site_in_the_perfect_film": "Ga2Zn", "atoms_within_4_Å_of_the_defect_or_described_below,_by_their_numbers_in_this_cell,_xyz_in_Å": "the vacant site: -0.82 0.05 1.62; H 167: 0.00 0.00 0.00; Ga 39: 0.54 0.59 1.79; Ga 34: -1.83 0.75 2.56; Zn 55: -1.51 0.42 -0.24; O 162: 2.00 -0.54 1.22; O 147: -2.70 1.72 1.01; O 151: -1.22 1.99 -1.36; O 135: -0.60 -1.95 -1.86; O 81: 0.77 2.40 1.19; O 92: 2.26 1.06 -1.33; In 7: 0.86 2.61 -0.90; O 142: -3.47 -0.03 2.92; O 78: -2.96 -0.83 -0.37; O 137: 1.41 1.26 3.45; O 161: -0.20 -2.98 2.20; O 145: -1.74 1.87 4.04; Ga 47: 3.18 0.18 -0.01; Ga 32: -2.24 -2.37 -1.13; Ga 38: 0.99 -2.90 -1.80; Zn 51: -0.75 -0.82 -3.48; Zn 50: 2.16 0.03 -2.97; O 116: 0.25 -1.34 4.89; Zn 49: 0.11 1.90 4.75; In 20: -4.51 -0.68 1.24; O 158: 0.52 0.57 -3.70; O 133: 1.78 -3.34 -0.20; In 2: 2.12 -2.64 1.82; Ga 46: -0.22 -2.93 4.07", "about_this_form": ["Its H is bonded as at charge +1, and metals nearby trap the two further electrons. Except in Ga-rich films with no In, such forms nearly always lie over their site's form at +1 in HSE06, even with the Fermi level at the conduction edge."], "atoms": [{"line": "O 1s of atom 145", "is": "the most changed O within 4 Å", "neighbours_(and_how_many_O_each_metal_has)": "Ga at 1.85 Å (3 O), Ga at 1.86 Å (6 O), Zn at 1.99 Å (4 O)", "from_the_defect_Å": 3.16, "in_the_perfect_film": "Ga at 1.78 Å (4 O), Ga at 1.86 Å (5 O), Zn at 1.98 Å (4 O)", "moved_from_there_Å": 0.2, "initial-state_shift_in_r²SCAN_eV": -0.34, "of_which_the_change_from_the_perfect_film_eV": -0.38, "shift_with_the_hole_eV": {"r²SCAN": -0.35, "LAK": -0.36, "HSE06": -0.39}}, {"line": "Zn 2p of atom 55", "is": "the nearest metal to an H on metal", "neighbours": "O at 1.92, 1.95 and 2.16 Å; H at 1.58 Å; nearest metal Ga at 2.84 Å", "from_the_defect_Å": 1.58, "in_the_perfect_film": "O at 1.89, 1.90, 1.96 and 2.22 Å; nearest metal Ga at 2.78 Å", "moved_from_there_Å": 0.13, "initial-state_shift_in_r²SCAN_eV": 0.49, "of_which_the_change_from_the_perfect_film_eV": 0.14, "shift_with_the_hole_eV": {"r²SCAN": 0.1, "LAK": 0.08, "HSE06": 0.07}}, {"line": "Ga 2p of atom 34", "is": "a metal with a share of the trapped electrons", "neighbours": "O at 1.85, 1.85 and 2.03 Å; nearest metal Ga at 2.49 Å", "from_the_defect_Å": 1.55, "in_the_perfect_film": "O at 1.78, 1.80, 1.85 and 1.90 Å; nearest metal Zn at 2.78 Å", "moved_from_there_Å": 0.4, "s_electrons_gained_in_r²SCAN": 0.11, "initial-state_shift_in_r²SCAN_eV": -0.12, "of_which_the_change_from_the_perfect_film_eV": -0.04, "shift_with_the_hole_eV": {"r²SCAN": -0.53, "LAK": -0.56, "HSE06": -0.56}}, {"line": "Ga 2p of atom 39", "is": "a metal with a share of the trapped electrons", "neighbours": "O at 1.92, 1.93 and 2.00 Å; H at 1.96 Å; nearest metal Ga at 2.49 Å", "from_the_defect_Å": 1.47, "in_the_perfect_film": "O at 1.83, 1.84, 1.85 and 1.86 Å; nearest metal Ga at 3.07 Å", "moved_from_there_Å": 0.37, "s_electrons_gained_in_r²SCAN": 0.05, "initial-state_shift_in_r²SCAN_eV": 0.11, "of_which_the_change_from_the_perfect_film_eV": 0.01, "shift_with_the_hole_eV": {"r²SCAN": -0.34, "LAK": -0.38, "HSE06": -0.36}}], "other_atoms_within_4_Å": {"columns": "the atom (and its neighbours), its distance from the defect in Å, its initial-state shift in r²SCAN, and the change in that from the perfect film, in eV", "rows": ["O 162 (InGa2) 2.41 0.04 -0.26", "O 147 (InGa2Zn) 2.59 0.16 -0.17", "O 151 (In3Zn) 2.70 -0.07 -0.36", "O 135 (Ga2Zn) 2.76 0.44 -0.25", "O 81 (In2Ga) 2.79 -0.35 -0.23", "O 92 (InGaZn) 2.83 -0.30 -0.02", "In 7 (6 O) 2.89 -0.14 0.02", "O 142 (InGaZn) 2.95 -0.32 -0.14", "O 78 (In2GaZn) 3.05 0.26 0.02", "O 137 (InGa2Zn) 3.13 0.16 -0.36", "O 161 (InGa2) 3.14 0.40 0.04", "Ga 47 (4 O) 3.19 -0.08 0.03", "Ga 32 (4 O) 3.45 0.14 -0.05", "Ga 38 (4 O) 3.55 0.30 -0.04", "Zn 51 (4 O) 3.65 -0.19 -0.07", "Zn 50 (4 O) 3.67 -0.39 0.04", "O 116 (Ga2Zn) 3.71 0.30 0.00", "Zn 49 (4 O) 3.75 0.06 -0.09", "In 20 (6 O) 3.78 -0.18 -0.01", "O 158 (InZn2) 3.78 -0.67 0.03", "O 133 (InGa2) 3.79 0.54 -0.01", "In 2 (6 O) 3.84 0.33 0.02", "Ga 46 (4 O) 3.90 -0.02 0.00"]}, "initial-state_shifts_in_r²SCAN_of_the_cell's_95_O": {"mean_change_from_the_perfect_film_of_the_14_within_4_Å_eV": -0.15, "greatest_eV": {"here": 0.93, "at_the_same_sites_in_the_perfect_film": 1.0}, "number_over_+0.8_eV": {"here": 1, "at_the_same_sites_in_the_perfect_film": 1}}, "rough_addition_to_the_shifts_beside_the_defect_if_it_were_alone,_with_no_background_or_free_carriers,_as_a_point_charge_in_the_film's_calculated_static_permittivity_eV": -0.2, "mean_seconds_for_one_hole_on_16_vCPUs,_with_the_last_two_starting_from_r²SCAN's_orbitals": {"the start in PBEsol": 249, "r²SCAN": 448, "LAK": 556, "HSE06": 2862}, "run_times": ["r²SCAN ground state, with core levels and field gradients, in VASP, 2 runs (168 atoms): 492 to 598 s each on 16 vCPUs (AMD EPYC).", "single points with a core hole in r²SCAN, then LAK, then HSE06, in VASP, 4 runs (168 atoms): 2,657 to 6,005 s each on 16 vCPUs (AMD EPYC, Intel Xeon).", "LAK ground state, with core levels and field gradients, in VASP (168 atoms): 825 s on 16 vCPUs (Intel Xeon).", "HSE06 ground state, with core levels and field gradients, in VASP (168 atoms): 2,420 s on 16 vCPUs (Intel Xeon)."]}